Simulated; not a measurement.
{"formula": "BaSrZn2O2Se2", "space_group": "P3m1", "property": "elastic stiffness", "method": {"name": "r²SCAN, from the stresses under strains of about 1% with the atoms relaxed, at 0 K", "program": "dft", "known_error": "In our tests of r²SCAN on semiconductors and insulators without moments, the bulk modulus was typically 6% from the measured one (167 crystals), and the shear modulus 4%, mostly too high (57)."}, "notes": ["The constants are the independent ones, in Voigt's notation, with x along a and y in the plane of a and b.", "The first three moduli are a polycrystal's, as Hill's means of Reuss's and Voigt's bounds, and they give the sound speeds and the Debye temperature. The hydrostatic bulk modulus is a single crystal's, in the limit of zero pressure. The minimum conductivity is Cahill's estimate of what vibrations alone would carry in the same solid fully disordered, at high temperature, and isn't the crystal's.", "An elastically stable crystal can still have unstable vibrations.", "The remaining notes are on the crystal's structure and ground state.", "The gap in r²SCAN is typically 20 to 30% too narrow, by our tests."], "structure": {"cell": {"a": 4.091, "c": 12.048}, "sites": [["Ba", "1a", 0, 0, 0], ["Sr", "1b", "1/3", "2/3", 0.4996], ["Zn", "1c", "2/3", "1/3", 0.2891], ["Zn", "1c", "2/3", "1/3", 0.7716], ["O", "1c", "2/3", "1/3", 0.4456], ["O", "1c", "2/3", "1/3", 0.9285], ["Se", "1a", 0, 0, 0.6974], ["Se", "1b", "1/3", "2/3", 0.2145]], "relaxed_in": "r²SCAN", "starting_structure": "a calculated one from the Open Quantum Materials Database"}, "values": {"bulk_modulus_GPa": 58.6, "shear_modulus_GPa": 27.6, "young_modulus_GPa": 71.6, "poisson_ratio": 0.3, "elastically_stable": true, "elastic_constants_GPa": {"C11": 102, "C12": 49.0, "C13": 36.7, "C33": 83.8, "C44": 28.3, "C14": -2.8}, "density_g_per_cm3": 5.19, "hydrostatic_bulk_modulus_GPa": 58.0, "bulk_modulus_bounds_GPa": [58.0, 59.3], "shear_modulus_bounds_GPa": [27.4, 27.7], "universal_anisotropy_index": 0.08, "bulk_over_shear_modulus": 2.12, "young_moduli_along_x_y_z_GPa": [73.2, 73.2, 66.0], "linear_compressibilities_along_x_y_z_per_TPa": [4.71, 4.71, 7.81], "longitudinal_sound_speed_km_per_s": 4.29, "transverse_sound_speed_km_per_s": 2.31, "mean_sound_speed_km_per_s": 2.57, "debye_temperature_K": 274, "minimum_lattice_thermal_conductivity_W_per_m_K": 0.63}, "ground_state": {"method": "r²SCAN", "program": "dft", "energy_above_hull_meV_per_atom": 24, "magnetic_order": "none"}, "run_times": {"this_property": ["r²SCAN relaxation in a fixed cell for the elastic constants, 4 runs (8 atoms, 144 k-points): from 14 s (4 steps) to 31 s (5 steps) on 16 vCPUs (AMD EPYC), summing to 95 s."]}}